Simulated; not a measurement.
{"formula": "HgAuO2", "space_group": "P-1", "property": "Bader charges", "method": {"name": "r²SCAN, with Bader's analysis of the density", "program": "our DFT code", "known_error": "In our tests on over 100 crystals, our DFT code's and VASP's mean charges of an element differed by 0.01 e in the median, and by about 0.3 e at most, in perchlorates, where our DFT code's match a calculation with all the electrons."}, "notes": ["Sites are numbered by element in the order of the structure's list, and are given only where an element's atoms differ by 0.05 e or more.", "A Bader charge is not an oxidation state: in a salt it's usually smaller, and in an alloy it also counts how the atoms share the space.", "Our own script averages the atoms' charges, and gives any maximum of the density on a bond between two like atoms of a non-metal or metalloid to those atoms.", "The values leave out spin–orbit coupling."], "caution": "The crystal's structure or ground state is in some doubt; see the notes after the results.", "values": {"mean_charges_e": {"Hg": 1.0, "Au": 0.81, "O": -0.91}, "charges_of_unlike_sites_e": {"Au1": 0.47, "Au2": 1.16}, "mean_basin_volumes_Å3": {"Hg": 18.3, "Au": 19.7, "O": 11.2}}, "structure": {"cell": {"a": 3.931, "b": 5.806, "c": 5.989, "alpha": 68.39, "beta": 73.15, "gamma": 90.28}, "sites": [["Hg", "2i", 0.2297, 0.7552, 0.4544], ["Au", "1a", 0, 0, 0], ["Au", "1e", 0.5, 0.5, 0], ["O", "2i", 0.2971, 0.2214, 0.3391], ["O", "2i", 0.3263, 0.3263, 0.8106]], "relaxed_in": "r²SCAN", "starting_structure": "a calculated one from the Alexandria database"}, "ground_state": {"method": "r²SCAN", "program": "our DFT code", "energy_above_hull_meV_per_atom": 55, "magnetic_order": "none"}, "notes_on_the_results": {"notes": ["The remaining notes are on the crystal's structure and ground state.", "In our tests on compounds of Rh, Ir, Pd, Pt or Au with oxygen or a halogen, so narrow a gap in r²SCAN was typically 45 to 65% narrower than HSE06's, which may itself be too wide."]}, "run_times": {"this_property": ["Our DFT code, r²SCAN single point with Bader charges (8 atoms, 360 k-points): 14 s on 16 vCPUs (Intel Xeon)."]}}